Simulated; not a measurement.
{"formula": "AgCd3PS6", "space_group": "Cc", "property": "spin–orbit splittings at the band edges", "method": {"name": "r²SCAN with spin–orbit coupling", "program": "dft", "known_error": "In our tests on 11 semiconductors with no atom heavier than tellurium, r²SCAN's split-off energies were typically 5% under the measured ones (in Carrier and Wei, arXiv:cond-mat/0403409), while its gaps are usually too narrow, and its spin splittings have had only one test against measurement (Sakano et al., arXiv:1205.3005)."}, "notes": ["The bands, and so the gap, were made self-consistent with spin–orbit coupling, with no atom moved.", "The remaining notes are on the crystal's structure and ground state.", "r²SCAN puts Cu's and Ag's filled d levels too high, so such a compound's gap is typically 0.6 to 1.1 eV too narrow, and can close."], "structure": {"cell": {"a": 12.367, "b": 7.167, "c": 12.386, "beta": 110.93}, "sites": [["Ag", "4a", 0, 0.2061, 0], ["Cd", "4a", 0.1397, 0.4383, 0.3477], ["Cd", "4a", 0.2812, 0.0896, 0.8408], ["Cd", "4a", 0.3153, 0.3631, 0.1486], ["P", "4a", 0.0623, 0.2703, 0.5881], ["S", "4a", 0.0202, 0.0356, 0.6605], ["S", "4a", 0.1826, 0.2598, 0.9557], ["S", "4a", 0.2398, 0.2701, 0.6402], ["S", "4a", 0.3081, 0.2533, 0.3364], ["S", "4a", 0.4933, 0.0004, 0.1366], ["S", "4a", 0.4935, 0.2544, 0.9102]], "relaxed_in": "r²SCAN", "starting_structure": "a calculated one from the Materials Cloud three-dimensional crystals database, as copied in the data set Massive Atomic Diversity"}, "values": {"r²SCAN_gap_without_the_coupling_eV": 1.9, "r²SCAN_gap_with_the_coupling_eV": 1.89, "valence_top_at": "Γ", "conduction_bottom_at": "Γ", "valence_spin_splitting_meV": 0, "valence_spin_splitting_coefficient_α_eV_Å": 0.08, "conduction_spin_splitting_meV": 0, "conduction_spin_splitting_coefficient_α_eV_Å": "under 0.05"}, "ground_state": {"method": "r²SCAN", "program": "dft", "energy_above_hull_meV_per_atom": 1, "magnetic_order": "none"}, "notes_on_the_results": {"notes": ["Without the coupling, neither edge is a threefold level that lies clear of the other bands, so no split-off energy is given.", "Spins at the valence edge: the band's two branches lie within 1 meV of each other. Near Γ they part by 2αk, with a linear coefficient α of 0.08 eV Å along [0 1 0], under 0.05 roughly along [3 0 1], and next to nothing at right angles to both. The spins keep mostly to one axis, roughly along [3 0 −2]. Their component along it makes up 92% of their squared length, with each direction of k weighted by its splitting squared. But the spin–orbit field that splits the branches keeps less to one axis than the spins do, since they follow it more fully along some axes than along others. The field's share, which is the largest α² over the sum of α² along α's three principal axes, is 80%, and counts as the overall share. Rashba's pattern makes up 69% of the spins' squared length, with the same weights.", "Spins at the conduction edge: the band's two branches lie within 1 meV of each other. Near Γ they have no splitting that is linear in k, or one with a coefficient under 0.05 eV Å. The fit gives about 0.013, which is too small to be resolved here."]}, "run_times": {"this_property": ["r²SCAN+SOC single point with band energies (22 atoms, 24 k-points, with a search for the band edges over many further k-points): 2.0 min on 16 vCPUs (AMD EPYC)."]}}